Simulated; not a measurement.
{"material": "amorphous Si₆₄Mg₃₆ oxide", "family": "silicate glasses and oxynitrides", "design": {"base": "Si", "second": "Mg", "second_percent": 36, "third": null, "third_percent": 0, "fourth": null, "fourth_percent": 0, "nitrogen": 0}, "nominal_atomic_percent": {"Mg": 13.64, "O": 62.12, "Si": 24.24}, "method": "The learned potential PET-MAD-S 1.6 cooled 6 melts of about 99 atoms (starting temperature 3400 to 4200 K) at 75 to 92 K/ps, with its pressure corrected to DFT's, to 45% of their starting temperature, and then to 300 K in a few ps. r²SCAN+rVV10 then relaxed each glass's atoms and volume at 0 K. Springs kept the hot anions from pairing. So fast a quench leaves more disorder than a real glass has, and the composition may really crystallise or unmix. VASP then calculated the cells in r²SCAN+rVV10 at one k-point, without spin. A cell counts as relaxed if no force is over 0.15 eV/Å. A learned potential proposes how the ions follow a strain or a field, and directions in which it slides are pinned. That can leave one cell's modulus a fifth too high. The moduli are Voigt's averages, an upper bound. Neighbours are counted within 1.32 times the cation's usual distance to its three nearest anions, and their means are over the cations. The mean bond length averages each kind of bond's median. The formation energy is from the elements' crystals and molecules, whose runs had their own cutoff and k-meshes, with no correction. The electrons' responses are plain r²SCAN's. The spectrum is of independent electrons on a finer mesh, with the empty bands raised by HSE06's shift. Tauc's line is fitted where α is 30,000 to 200,000 per cm, and no gap is given where it ends well below the cells' lowest transitions. The index is at 633 nm, from ε∞ in a finite field, with that spectrum's dispersion.", "check_against_measurements": {"summary": "Against measurements on dense films and bulk glasses of oxides and oxynitrides, this method's mean error, and its root-mean-square error in a change, were: density 1% low and 5% (45 cases); Young's modulus 18% low and 21% (29 cases); index 1% high and 3% (34 cases); dielectric constant κ 3% low and 37% (76 cases); Tauc gap 13% low and 23% (31 cases, and 1 with no value). Over amorphous materials of all sorts, they were 1% high and 2% for 50 bond lengths, and 1% high and 13% for 53 coordination numbers. No formation energy or thermal conductivity was compared.", "properties": {"density": {"bar": "met", "least_change_taken_as_resolved": "12%"}, "Young's modulus": {"bar": "missed, with an error in a change of 21% (23% among films), against a bar of 11% and 64% for predicting no change", "least_change_taken_as_resolved": "26%"}, "refractive index": {"bar": "missed, with an error in a change of 4.1% among films, against a bar of 3.5% and 19% for predicting no change", "least_change_taken_as_resolved": "7%"}, "dielectric constant κ": {"bar": "missed, with an error in a change of 37% (45% among films), against a bar of 15% and 90% for predicting no change", "least_change_taken_as_resolved": "57%"}, "Tauc gap": {"bar": "missed, with an error in a change of 23%, against a bar of 9% and 39% for predicting no change", "least_change_taken_as_resolved": "26%"}, "mean bond length": {"bar": "missed, with an error in a change of 2.7% among films, against a bar of 2% and 22% for predicting no change", "least_change_taken_as_resolved": "4%"}, "mean coordination number": {"bar": "missed, with an error in a change of 13% (15% among films), against a bar of 10% and 69% for predicting no change", "least_change_taken_as_resolved": "17%"}}}, "density_g_per_cm3": {"mean": 2.579, "standard_error": 0.049, "cells": 6}, "youngs_modulus_gpa": {"mean": 82.231, "standard_error": 4.024, "cells": 6}, "refractive_index": {"mean": 1.56, "standard_error": 0.005, "cells": 4}, "static_dielectric_constant": {"mean": 5.931, "standard_error": 0.046, "cells": 4}, "tauc_gap_ev": {"mean": 6.265, "standard_error": 0.03, "cells": 4}, "mean_coordination": {"mean": 4.24, "standard_error": 0.032, "cells": 6}, "mean_bond_length_angstrom": {"mean": 1.784, "standard_error": 0.006, "cells": 6}, "formation_energy_ev_per_atom": {"mean": -2.967, "standard_error": 0.008, "cells": 6}, "reuss_lower_bound_on_youngs_modulus_gpa": 76.599, "neighbours": {"Mg": {"O": {"number": 4.667, "median_distance_angstrom": 2.029}}, "O": {"Mg": {"number": 1.024, "median_distance_angstrom": 2.029}, "Si": {"number": 1.561, "median_distance_angstrom": 1.624}}, "Si": {"O": {"number": 4.0, "median_distance_angstrom": 1.624}}}, "spectrum": {"note": "Near and below the gap it includes the defect states that so fast a quench leaves.", "photon_energy_ev": [5.3, 5.8, 6.3, 6.8, 7.3, 7.8, 8.3, 8.8, 9.3], "epsilon_2": [0.0, 0.002, 0.022, 0.069, 0.166, 0.287, 0.453, 0.663, 0.862]}, "notes_on_the_results": {"remarks": ["HSE06's highest filled and lowest empty levels at Γ, which may be a defect's, lie 5.66, 5.70, 5.97, 5.68 eV apart in the cells. It puts the six levels on each side of the gap 1.17 eV further apart, on average, than r²SCAN does.", "Tauc's line is fitted to the cells' mean r²SCAN spectrum of independent electrons, raised by that much, where α is 30,000 to 200,000 cm⁻¹. α first reaches 10,000 cm⁻¹ at 6.75 eV and 100,000 cm⁻¹ at 8.30 eV.", "The cells' own indices are 1.549, 1.565, 1.571, 1.556, and those cells' mean density is 2.646 g/cm³."]}, "run_times": ["melt and quench on the learned potential PET-MAD-S 1.6 (with VASP's single points, to correct its pressure), 6 runs (98 to 100 atoms): 4,746 to 7,143 s each on 4 vCPUs (AMD EPYC).", "r²SCAN+rVV10 relaxation in VASP, 6 runs (98 to 100 atoms): 171 to 819 s each on 16 vCPUs (AMD EPYC, Intel Xeon).", "r²SCAN response to a field in VASP, 4 runs (98 to 100 atoms): 760 to 1,241 s each on 16 vCPUs (AMD EPYC).", "r²SCAN response to a field in VASP (again, by damped steps, as the Born charges had missed their sum rule) (100 atoms): 1,289 s on 16 vCPUs (AMD EPYC).", "r²SCAN+rVV10 force constants in VASP, 4 runs (98 to 100 atoms): 394 to 648 s each on 16 vCPUs (AMD EPYC, Intel Xeon).", "r²SCAN+rVV10 elastic constants in VASP, 6 runs (98 to 100 atoms): 573 to 1,010 s each on 16 vCPUs (AMD EPYC, Intel Xeon).", "HSE06 levels in VASP, 4 runs (98 to 100 atoms): 91 to 187 s each on 16 vCPUs (AMD EPYC, Intel Xeon).", "r²SCAN optical spectrum in VASP, 4 runs (98 to 100 atoms): 299 to 657 s each on 16 vCPUs (AMD EPYC, Intel Xeon)."]}